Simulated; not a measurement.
{"formula": "CaSnV2O8", "space_group": "C2/m", "property": "effective masses", "method": {"name": "r²SCAN without spin–orbit coupling or phonons, as the bare bands' conductivity masses, averaged over each edge's carriers at 300 K", "program": "Our DFT code and BoltzTraP2 26.3.1", "known_error": "In our tests against HSE06 with spin–orbit coupling, r²SCAN's mean masses were 8% off for the electrons of 12 semiconductors and 13% off for the holes of nine, which were mostly too light."}, "notes": ["A carrier's mass is the harmonic mean over directions.", "The distance to the next band is the least at one k-point, among the states within 0.1 eV of the edge.", "Coordinates of k are in the reciprocal axes of the conventional cell.", "The remaining notes are on the crystal's structure and ground state.", "In our tests on thirteen oxides of pentavalent V, the gap in r²SCAN was from 13% narrower than the measured one to 30% wider, and more often wider."], "structure": {"cell": {"a": 8.543, "b": 5.712, "c": 6.95, "beta": 90}, "sites": [["Ca", "2a", 0, 0, 0], ["Sn", "2c", 0, 0, 0.5], ["V", "4i", 0.3629, 0, 0.7299], ["O", "4i", 0.2358, 0, 0.5437], ["O", "4i", 0.2708, 0, 0.936], ["O", "8j", 0.0236, 0.2418, 0.2816]], "relaxed_in": "r²SCAN", "starting_structure": "a calculated one from the Open Quantum Materials Database"}, "values": {"electron_mass_mₑ": 2.9, "electron_masses_by_direction_mₑ": {"along b": 1.4, "at 7° from the normal to the bc plane": 4.5, "at 7° from c": 8.8}, "electron_density_of_states_mass_mₑ": 5.6, "effective_density_of_conduction_states_at_300_K_per_cm3": 3.3e+20, "conduction_bottom_at": "near k = (0, 0.62, 0)", "distance_to_the_next_conduction_band_eV": 0.41, "hole_mass_mₑ": 2.2, "hole_masses_by_direction_mₑ": {"along b": 1.1, "at 13° from [10−1]": 3.0, "along [101]": 6.6}, "hole_density_of_states_mass_mₑ": 2.6, "effective_density_of_valence_states_at_300_K_per_cm3": 1e+20, "valence_top_at": "zone-boundary point k = (0, 0, 0.5)", "distance_to_the_next_valence_band_eV": 0.13}, "ground_state": {"method": "r²SCAN", "program": "our DFT code", "energy_above_hull_meV_per_atom": 2, "magnetic_order": "none"}, "repeats": [{"of": "a calculation of effective masses", "report": ["Carrier masses, on the structure that our DFT code relaxed, by BoltzTraP2 on VASP's bands in r²SCAN without spin–orbit coupling, whose gap is 3.47 eV. They are averaged over the carriers in all of a band edge's valleys at 300 K, with one relaxation time. Below, k is in the reciprocal axes of the conventional cell.", "Electrons, whose edge lies at a point near k = (0, 0.62, 0): 1.39 mₑ along b, 4.46 at 7° from the normal to the bc plane and 8.73 at 7° from c, with a harmonic mean of 2.84. Their density-of-states mass, with all bands and valleys, is 5.52 mₑ. At the edge's own wavevector, the next band lies 0.62 eV higher. Among the states within 0.1 eV of the edge, that vertical distance falls to about 0.41 eV.", "Holes, whose edge lies at the zone-boundary point k = (0, 0, 0.5): 1.10 mₑ along b, 3.03 at 13° from [10−1] and 6.54 along [101], with a harmonic mean of 2.15. Their density-of-states mass, with all bands and valleys, is 2.54 mₑ. At the edge's own wavevector, the next band lies 0.35 eV lower. Among the states within 0.1 eV of the edge, that vertical distance falls to about 0.13 eV.", "Each run chooses its own uniform k-mesh, which here has 288 points, so part of any difference from another run may be the mesh's."], "run_times": {"this_calculation": ["BoltzTraP2, band interpolation and Boltzmann transport (12 atoms, 5 bands, 604 irreducible k-points): 11 s on 4 vCPUs (Intel Xeon)."]}}], "run_times": {"this_property": ["Our DFT code, r²SCAN single point with band energies, 2 runs (12 atoms, 48 k-points): 8 s (bands at 1 k-point) and 17 s (bands at 82 k-points) on 4 vCPUs (AMD EPYC).", "Our DFT code, r²SCAN single point with band energies, 4 runs (12 atoms, 48 k-points): from 8 s (bands at 320 k-points) to 15 s (bands at 296 k-points) on 16 vCPUs (AMD EPYC), summing to 47 s.", "BoltzTraP2, band interpolation and Boltzmann transport (12 atoms, 5 bands, 599 irreducible k-points): 7 s on 4 vCPUs (Intel Xeon).", "Together these used 15 vCPU-minutes."]}}